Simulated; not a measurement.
{"formula": "CrRhO4", "space_group": "I4_1md", "property": "electric field gradients and quadrupole couplings", "method": {"name": "r²SCAN+U (U = 1 eV on Cr)", "program": "dft", "known_error": "In our tests on 74 crystals, none a known magnet or with a U, 83 quadrupole couplings lay typically 10% from the measured ones, but small ones can be far off, and in four salts with nearly degenerate d orbitals Fe's Mössbauer splittings were mostly 1.6 to 3 times too large."}, "notes": ["The gradients are for atoms at rest. Vzz is the tensor's principal value of largest size. A coupling is the size of eQVzz/h, for the isotope's tabulated quadrupole moment Q (Stone, IAEA, INDC(NDS)-0833, 2021). A site's number counts its element's sites in the structure's order.", "The gradients are those of the magnetic state, whose order, uneven filling of the orbitals or slight distortion can give a site a gradient or an asymmetry that the structure's symmetry forbids. Where it makes a site's atoms differ, the largest is given. An NQR line leaves out the hyperfine field of that order, which would split it.", "The remaining notes are on the crystal's structure and ground state.", "r²SCAN+U can choose the wrong magnetic order, or give one to a crystal that really has none."], "caution": "Some of these results are doubtful; see the notes after them.", "structure": {"cell": {"a": 6.315, "c": 6.009}, "sites": [["Cr", "4a", 0, 0, 0], ["Rh", "4a", 0, 0, 0.4958], ["O", "8b", 0, 0.1935, 0.7538], ["O", "8b", 0, 0.1976, 0.242]], "relaxed_in": "r²SCAN+U (U = 1 eV on Cr)", "starting_structure": "a calculated one from the Alexandria database"}, "values": {"sites": {"Cr": {"Vzz_1e21_V_per_m2": -5.16, "asymmetry": 0.21, "isotope": "53Cr", "quadrupole_coupling_size_MHz": 18.7, "highest_NQR_line_MHz": 9.43}, "Rh": {"Vzz_1e21_V_per_m2": -6.55, "asymmetry": 0.87}, "O1": {"Vzz_1e21_V_per_m2": 6.46, "asymmetry": 0.95, "Vzz_axis": "at 72° to its shortest bond (to Cr)", "isotope": "17O", "quadrupole_coupling_size_MHz": 4.0, "highest_NQR_line_MHz": 1.07}, "O2": {"Vzz_1e21_V_per_m2": 4.51, "asymmetry": 0.56, "Vzz_axis": "towards a neighbouring Rh", "isotope": "17O", "quadrupole_coupling_size_MHz": 2.79, "highest_NQR_line_MHz": 0.793}}}, "ground_state": {"method": "r²SCAN+U", "program": "dft", "energy_above_hull_meV_per_atom": 1, "magnetic_order": "ferrimagnetic"}, "notes_on_the_results": {"notes": ["By Löwdin's projections, O1's p orbital along the axis of Vzz holds 1.53 electrons, and the two across it 1.67 each on average; O2's p orbital along the axis of Vzz holds 1.56 electrons, and the two across it 1.65 each on average. These counts move charge from anions to cations, so they compare only between sites with like neighbours, and to about 0.03 electron. In our tests an imbalance of under 0.2 electron followed the gradient poorly.", "At Cr and Rh, a coarser mesh of k-points may change the gradient by up to a quarter, or by 0.04 × 10²¹ V/m² where it is small.", "Where the asymmetry is near 1, Vzz's sign and axis say little.", "The remaining notes are on the crystal's structure and ground state.", "The electrons with a U may settle in several states, and this is the lowest that a search found in this cell.", "The crystal comes out as a metal with its U, which suits insulators: a U favours moments, and an order of charges or orbitals that would open a gap can be missed.", "The ground state leaves out spin–orbit coupling, which is strong on Rh, and can change or remove the moments, and with them the order and any gap."]}, "run_times": {"this_property": ["r²SCAN+U single point with electric field gradients, 2 runs (12 atoms, spin-polarised): 27 s (9×9×9 k-mesh) and 40 s (1,536 k-points) on 16 vCPUs (AMD EPYC).", "r²SCAN+U single point (12 atoms, 9×9×9 k-mesh, spin-polarised): 26 s on 16 vCPUs (AMD EPYC).", "Together these used 25 vCPU-minutes."]}}